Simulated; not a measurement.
{"formula": "Cu2ZnSiTe4", "space_group": "I-42m", "property": "Seebeck coefficient against doping and temperature", "of": {"carriers": "electrons"}, "method": {"name": "Boltzmann equation at a constant relaxation time, on HSE06's bands with spin–orbit coupling, as our own script fitted them to its levels and r²SCAN's", "program": "The DFT code and BoltzTraP2 26.3.1", "known_error": "In our tests on 16 doped crystals with gaps under 1 eV in r²SCAN, it missed 66 measured coefficients by 20 μV/K in the median, and nine in ten by under 70."}, "notes": ["BoltzTraP2 interpolated the bands from 179 k-points that symmetry leaves distinct, and misses further points near the edges by about 1 meV.", "Each mass is that of one parabolic band with as many electrons and the same conductivity or Seebeck coefficient. Those are of the electrons alone, and count the undoped crystal's own among them.", "The values without an axis are for grains of all orientations side by side.", "While one sign of carrier conducts, the coefficient depends on how the relaxation time changes with energy, and not on its length. The second set of values has scattering in proportion to the density of states, which in doped crystals missed measurements by more, nearly always falling short, and sometimes had the wrong sign.", "Doping only moves the Fermi level in the static crystal's bands, which is crude at 10²¹ per cm³. Phonon drag and polarons are left out, and whether the crystal can be so doped or so heated isn't calculated.", "The remaining notes are on the crystal's structure and ground state.", "r²SCAN+rVV10 puts Cu's and Ag's filled d levels too high, so such a compound's gap is typically 0.6 to 1.1 eV too narrow, and can close.", "With spin–orbit coupling a gap in r²SCAN+rVV10 is usually too narrow, so it needn't be nearer the real one than the gap without."], "caution": "Some of these results are doubtful; see the notes after them.", "values": {"net_doping_per_cm3": [1e+18, 1e+19, 1e+20, 1e+21], "seebeck_coefficient_microvolt_per_K": {"300 K": [-371, -187, -64, null], "600 K": [-475, -282, -120, -54], "900 K": [-501, -344, -169, -77]}, "seebeck_coefficient_with_scattering_by_density_of_states_microvolt_per_K": {"300 K": [-311, -134, -29, null], "600 K": [-406, -214, -61, 37], "900 K": [-440, -267, -93, 28]}, "seebeck_coefficient_by_axis_microvolt_per_K": {"a": {"300 K": [-373, -188, -66, null], "600 K": [-477, -284, -123, -62], "900 K": [-509, -349, -175, -86]}, "c": {"300 K": [-366, -184, -61, null], "600 K": [-468, -276, -112, -22], "900 K": [-479, -331, -153, -35]}}, "conductivity_over_relaxation_time_1e18_per_ohm_m_s": {"300 K": [0.11, 1.1, 10, null], "600 K": [0.11, 1.0, 9.6, 52], "900 K": [0.1, 0.95, 8.7, 49]}, "conductivity_over_relaxation_time_by_axis_1e18_per_ohm_m_s": {"a": {"300 K": [0.12, 1.2, 11, null], "600 K": [0.11, 1.1, 11, 64], "900 K": [0.11, 1.0, 9.7, 61]}, "c": {"300 K": [0.098, 0.94, 8.3, null], "600 K": [0.088, 0.87, 7.7, 29], "900 K": [0.083, 0.76, 6.7, 27]}}, "undoped_seebeck_coefficient_microvolt_per_K": {"600 K": -201, "900 K": -136}, "undoped_seebeck_coefficient_with_scattering_by_density_of_states_microvolt_per_K": {"600 K": -380, "900 K": -270}, "undoped_seebeck_coefficient_by_axis_microvolt_per_K": {"a": {"600 K": -246, "900 K": -175}, "c": {"600 K": -99, "900 K": -43}}, "undoped_conductivity_over_relaxation_time_1e18_per_ohm_m_s": {"600 K": 0.0011, "900 K": 0.033}, "undoped_conductivity_over_relaxation_time_by_axis_1e18_per_ohm_m_s": {"a": {"600 K": 0.0012, "900 K": 0.035}, "c": {"600 K": 0.001, "900 K": 0.03}}, "undoped_carriers_of_each_sign_per_cm3": {"600 K": 6600000000000000.0, "900 K": 2.1e+17}, "fermi_level_above_the_conduction_band_bottom_eV": {"300 K": [-0.04, 0.03, 0.18, null], "600 K": [-0.15, -0.02, 0.16, 0.5], "900 K": [-0.28, -0.1, 0.12, 0.47]}, "conductivity_mass_in_electron_masses": {"300 K": [0.25, 0.26, 0.28, null], "600 K": [0.27, 0.27, 0.29, 0.54], "900 K": [0.29, 0.3, 0.32, 0.57]}, "seebeck_mass_in_electron_masses": {"300 K": [0.38, 0.4, 0.47, null], "600 K": [0.43, 0.44, 0.49, 0.92], "900 K": [0.48, 0.48, 0.53, 0.88]}, "highest_power_factor_over_relaxation_time_1e10_W_per_m_K2_s": {"300 K": 4.5, "600 K": 16, "900 K": 29}, "doping_at_that_power_factor_per_cm3": {"300 K": 5e+19, "600 K": 1e+21, "900 K": 1e+21}, "seebeck_coefficient_at_that_power_factor_microvolt_per_K": {"300 K": -94, "600 K": -54, "900 K": -77}, "with_a_coefficient_of_at_least_100_microvolt_per_K": {"highest_power_factor_over_relaxation_time_1e10_W_per_m_K2_s": {"300 K": 4.5, "600 K": 14, "900 K": 27}, "doping_at_that_power_factor_per_cm3": {"300 K": 4e+19, "600 K": 1e+20, "900 K": 4e+20}, "seebeck_coefficient_at_that_power_factor_microvolt_per_K": {"300 K": -102, "600 K": -122, "900 K": -100}}, "gap_of_these_bands_eV": 0.84}, "structure": {"cell": {"a": 5.948, "c": 11.838}, "sites": [["Cu", "4d", 0, 0.5, 0.25], ["Zn", "2a", 0, 0, 0], ["Si", "2b", 0, 0, 0.5], ["Te", "8i", 0.2423, 0.2423, 0.3703]], "relaxed_in": "r²SCAN+rVV10", "starting_structure": "a calculated one from the Materials Project"}, "ground_state": {"method": "r²SCAN+rVV10", "program": "dft", "energy_above_hull_meV_per_atom": 9, "magnetic_order": "none"}, "notes_on_the_results": {"notes": ["The bands are r²SCAN's, corrected by a fit to HSE06's own levels at 37 k-points. Near the edges the fit misses a point that is left out of it by about 5 meV, on average.", "The bands have a gap of 0.84 eV, against a gap of 0.35 eV in r²SCAN with spin–orbit coupling. HSE06 was made self-consistent on a thin k-mesh, which can widen a narrow gap by about 0.05 eV.", "Within 0.3 eV of their bottom, the conduction bands have minima at the zone-boundary point k = (0.5, 0.5, 0) (2 valleys) and at Γ (one valley, 0.12 eV higher). Here k is in the reciprocal axes of the conventional cell. Valleys with a barrier of under 15 meV between them count as one.", "The undoped crystal's own electrons and holes change the coefficient by 10 μV/K or more up to 10¹⁸ per cm³ at 900 K, and the second set's often at heavier doping and lower temperature too. Those values hang on the gap, and on giving electrons and holes the same relaxation time.", "The undoped values hang on the gap, and the coefficient above all on the assumption that electrons and holes have the same relaxation time. At 600 K they hold only for a perfect crystal, since a real one's defects can outnumber so few carriers. At 300 K the gap is too wide for the sums to give them.", "A null Seebeck coefficient at one doping is where the Fermi level would lie over 0.5 eV beyond the gap, which wasn't calculated.", "The highest power factor is sought among the dopings of 10¹⁷ to 10²¹ per cm³ that give the coefficient the carriers' own sign, and leave the Fermi level within 0.5 eV of the gap. At 600 and 900 K it is still rising at one of those limits. At 300, 600 and 900 K its coefficient is under 100 μV/K in size, so the carriers' own conduction of heat would leave a poor thermoelectric."]}, "run_times": {"this_property": ["r²SCAN single point, 2 runs (8 atoms): 9 s (75 k-points) and 12 s (200 k-points) on 4 vCPUs.", "r²SCAN single point with band energies, 2 runs (8 atoms, 147 k-points): 12 s (bands at 7 k-points) and 35 s (bands at 70 k-points) on 4 vCPUs.", "r²SCAN+SOC single point with band energies, 7 runs (8 atoms, 5×5×5 k-mesh): from 22 s (bands at 14 k-points) to 59 s (bands at 94 k-points) on 16 vCPUs, summing to 4.5 min.", "Gaussian-process model of a hybrid's correction to the bands, 3 runs: 1 s each on 4 vCPUs (AMD EPYC), summing to 3 s.", "HSE06+SOC single point with band energies, 2 runs (8 atoms, 16 k-points, light settings): 5.3 min (bands at 14 k-points) and 8.6 min (bands at 18 k-points) on 16 vCPUs (AMD EPYC).", "BoltzTraP2, band interpolation and Boltzmann transport (8 atoms, 12 bands, 179 irreducible k-points): 9 s on 4 vCPUs (AMD EPYC).", "BoltzTraP2, band interpolation and search for valleys (8 atoms, 12 bands, 179 irreducible k-points): 7 s on 4 vCPUs (AMD EPYC).", "Together these used 5.0 vCPU-hours."]}}